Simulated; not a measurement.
{"formula": "K2Ca2AsP", "space_group": "P4mm", "property": "refractive index and optical absorption", "method": {"name": "r²SCAN+rVV10 by independent particles, moved to HSE06's gap, without excitons, local fields, phonons or spin–orbit coupling", "program": "dft", "known_error": "In our tests on 54 crystals with direct gaps over 1.2 eV, it missed the refractive index measured below the gap by 3% on average, while Abbe numbers were about a quarter too high, and absorption near the edge was often only half the measured."}, "notes": ["The onsets share the error of HSE06's gap. In our tests on 150 semiconductors to which it gave 1 to 4 eV, HSE06 missed the measured gap by 0.3 eV on average, and was up to about 1 eV too narrow in ionic ones.", "The remaining notes are on the crystal's structure and ground state.", "The gap in r²SCAN+rVV10 is typically 20 to 30% too narrow, by our tests."], "structure": {"cell": {"a": 5.028, "c": 7.541}, "sites": [["K", "1a", 0, 0, 0], ["K", "1b", 0.5, 0.5, 0.2468], ["Ca", "2c", 0.5, 0, 0.6295], ["As", "1a", 0, 0, 0.4303], ["P", "1b", 0.5, 0.5, 0.8143]], "relaxed_in": "r²SCAN+rVV10", "starting_structure": "a calculated one from the Open Quantum Materials Database"}, "values": {"refractive_index_at_long_wavelengths": 2.33, "electronic_permittivity": 5.44, "refractive_index_at_589_nm": 2.63, "refractive_index_at_589_nm_by_polarisation": {"across c": 2.64, "along c": 2.6}, "birefringence_at_long_wavelengths": 0.043, "birefringence_at_589_nm": 0.039, "abbe_number": null, "onset_of_direct_absorption_at_1_per_μm_eV": 2.57, "onset_above_band_gap_eV": 0.27, "onset_of_direct_absorption_at_10_per_μm_eV": 2.89, "direct_absorption_at_589_nm_per_μm": 0, "efficiency_of_an_ideal_solar_cell_0.5_μm_thick_by_direct_absorption_percent": 10.7}, "ground_state": {"method": "r²SCAN+rVV10", "program": "dft", "energy_above_hull_meV_per_atom": 1, "magnetic_order": "none"}, "notes_on_the_results": {"notes": ["Every transition is moved up by 0.26 eV, which makes the least direct gap 2.44 eV, as in HSE06. The band gap in HSE06 is 2.30 eV, and without phonons nothing is absorbed between the two.", "The transition across r²SCAN+rVV10's least direct gap, at Γ, is allowed: its Kane energy 2|p|²/m is 1.12 eV, as a mean over polarisations (1.7 across c and 0.00 along c). That is summed over the 2 transitions within about 0.03 eV of the lowest.", "The polarisations' onsets lie close together: their spread, from where one reaches 1 per μm to where all do, is 0.02 eV.", "Up to 9 eV, the mean ε₂, smoothed by 0.1 eV, has peaks of 11 at 4.0 eV, 9.1 at 4.7 eV and 2.4 at 7.6 eV.", "The mean index rises by 0.3981 from 656 to 486 nm, for an Abbe number of 4.1, which doesn't count, since the crystal absorbs at or near those wavelengths.", "Sunlight (AM1.5G) offers 8.9 mA/cm² above the band gap of 2.30 eV, of which a film 500 nm thick on a mirror, with no reflection at its front, absorbs 5.8 by direct transitions. With only the radiative loss of a perfect absorber with that gap, a film's efficiency would be 10.7%."]}, "run_times": {"this_property": ["HSE06 single point with band energies (6 atoms, 75 k-points, bands at 6 k-points): 16 s on 16 vCPUs (Intel Xeon).", "r²SCAN+rVV10 single point with independent-particle optics (6 atoms, 96 k-points, 48-point k-mesh for the optics, 73 bands, k·p interpolation between the k-points): 21 s on 4 vCPUs (Intel Xeon).", "r²SCAN+rVV10 single point with independent-particle optics (6 atoms, 96 k-points, 1 k-point for the optics, 23 empty bands): 16 s on 4 vCPUs (Intel Xeon).", "Together these used 6.7 vCPU-minutes."]}}